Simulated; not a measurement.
{"material": "GaN with In on 33.3% of the cation sites, as a (0001) film at -3% biaxial strain", "series": ["GaN with 16 X on cation sites, in a cell of 48 formula units, as a film at -3% strain: the element X changes", "GaN with n In on cation sites, in a cell of 48 formula units, as a film at -3% strain: the number n changes", "GaN with 16 In on cation sites, in a cell of 48 formula units, as a film: the strain changes"], "method": "Plane-wave PAW DFT in our DFT code, with static nuclei, in a neutral periodic cell of 48 formula units, Ga32In16N48. Structures were searched with the learned potential PET-MAD, which also proposed the steps, and relaxed on r²SCAN+rVV10's forces at the k-point (¼, ¼, ¼). Values in r²SCAN, PBEsol and LDA are each relaxed again in that functional, on its own lattice, and HSE06's are single points on the r²SCAN+rVV10 structures. Energies, gaps and charges are taken on four k-points that include Γ, after a search for lower electronic states, which also tries spin in the main method, and in the others if the gap is narrow. A gap is between the last filled and the first empty level there, a defect's included. The smooth cutoff is centred at 570 eV, or 510 eV in HSE06. The film is a bulk cell with no surfaces, whose plane is held at this strain from the same composition's stress-free wurtzite phase (positive is tensile). Its height is free. The cations are in one fixed quasi-random arrangement. Coordinations are Hoppe's effective ones, with their weighted bond lengths. The dopants' and vacancies' sites aren't searched again in the reversed state, so it can differ in energy. Uniform reversal is a climbing elastic band on which the columns of atoms along c are held in step. The atoms are otherwise free. A barrier is its top over the starting state. That top wasn't tested for a second unstable direction, so a lower way may lie beside it. The polarisation is half the charge that a reversal moves along c, by Berry phases. Those phases, and the images' and the reversed state's energies, are at (¼, ¼, ¼). The steepest slope is the field along c at which the band's own path would run downhill throughout. Nothing is relaxed in a field, so it only estimates the intrinsic coercive field. Real films switch by nuclei and moving walls, at lower fields. The free path holds no atoms, and its barrier depends on the cell's size. It was searched with PET-MAD, on which its way between the saddles rests. The other methods have only the saddle that is highest in the main one.", "known_errors": ["The checks against measurements give mean differences, for r²SCAN+rVV10 unless another method is named. Our marks were set beforehand. A value's is in brackets, and changes between compositions or stresses have to be within 50% of their size, with 80% going the right way.", "The polarisation, against the remanent one of AlScN, AlBN, AlYN, AlGdN, GaScN and ZnMgO films: 7% off on 15 values (mark 10%); the changes are 37% off; 6 of 6 go the right way. This met our marks.", "The steepest slope of a uniform reversal's energy against its polarisation, in stress-free cells, against alloy films' coercive fields: 4.0 times as large on 9 values (mark 50%). This missed our marks. In clamped AlScN it's 6 times. Films switch by nuclei and moving walls.", "That slope's relative changes, against those of coercive fields: the changes are 39% off; 12 of 14 go the right way. This met our marks.", "Barriers have no measured values. Other dopants weren't checked, nor the effects of vacancies.", "VASP's r²SCAN+rVV10 differs by 1% on 6 barriers (of 228 meV per formula unit on average).", "In undoped crystals, on 24 barriers (of 409 meV per formula unit on average), the differences from the RPA are 3% for r²SCAN+rVV10, 4% for r²SCAN, 8% for PBEsol, 4% for LDA and 2% for HSE06.", "The free path is searched twice, the second time harder, and the lower sound one is kept. ", "Our DFT code warns that the Berry phases' mesh is coarse, but 2×2×4 k-points changed 7 polarisations by 0.2% at most.", "Another quasi-random arrangement of the dopants changed 12 uniform barriers by 4% on average, and 19 meV per formula unit at most."], "starting_state": {"r²SCAN+rVV10": {"a_A": 3.197, "c_A": 5.447, "c_over_a": 1.704, "mean_u": 0.3682, "least_and_most_buckling_of_a_column_A": [0.59, 0.81], "volume_per_cation_site_A3": 24.1, "by_element": {"Ga": {"coordination": 4.0, "bond_A": 1.933, "bader_charge_e": 1.67}, "In": {"coordination": 4.0, "bond_A": 2.103, "bader_charge_e": 1.57}, "N": {"coordination": 3.8, "bond_A": 1.972, "bader_charge_e": -1.63}}, "mean_stress_in_the_plane_GPa": -12.2}, "gap_eV": {"r²SCAN+rVV10": 1.3, "HSE06": 2.14}}, "uniform_reversal": {"by the layered hexagonal structure": {"motion": "Each buckled layer flattens, and buckles the other way.", "barrier_meV_per_formula_unit": {"r²SCAN+rVV10": 630.3, "r²SCAN": 601.7, "PBEsol": 594.3, "LDA": 632.4, "HSE06": 607.5}, "polarisation_uC_per_cm2": {"r²SCAN+rVV10": 137.3, "r²SCAN": 136.2, "PBEsol": 137.0, "LDA": 140.1}, "reversed_state's_energy_meV_per_formula_unit": {"r²SCAN+rVV10": 0.2, "r²SCAN": 0.2, "PBEsol": 0.1, "LDA": 0.1}, "no_field": "In r²SCAN+rVV10, r²SCAN, PBEsol and LDA the band takes another way, or is too irregular for one.", "r²SCAN+rVV10": {"anions'_mean_travel_against_the_cations_A": 1.436, "effective_charge_of_an_anion_over_that_travel_e": -2.88, "images": {"charge_switched_uC_per_cm2": [0.0, 0.6, 7.5, 24.7, 47.8, 72.9, 97.3, 121.2, 133.5, 149.1, 172.8, 196.1, 219.3, 242.3, 262.5, 273.3, 274.6], "energy_meV_per_formula_unit": [0.0, 17.9, 92.3, 239.5, 408.6, 541.6, 610.2, 626.4, 625.8, 631.9, 625.7, 570.3, 453.1, 291.5, 124.3, 23.7, 0.2], "largest_force_left_eV_per_A": 0.06}}, "top": {"r²SCAN+rVV10": {"a_A": 3.197, "c_A": 6.03, "c_over_a": 1.886, "mean_u": 0.5119, "least_and_most_buckling_of_a_column_A": [-0.08, -0.06], "volume_per_cation_site_A3": 26.68, "by_element": {"Ga": {"coordination": 3.2, "bond_A": 1.851, "bader_charge_e": 1.61}, "In": {"coordination": 3.6, "bond_A": 2.083, "bader_charge_e": 1.61}, "N": {"coordination": 3.0, "bond_A": 1.899, "bader_charge_e": -1.61}}, "mean_stress_in_the_plane_GPa": -14.3}, "gap_eV": {"r²SCAN+rVV10": 1.14, "HSE06": 1.94}}}}, "lowest_free_path_found": {"search": "PET-MAD relaxed 10 paths, towards 1 reversed state. The one that was kept, by its r²SCAN+rVV10 top, began as the route by the layered hexagonal structure, taken by single columns. It has 20 high summits in PET-MAD, of which r²SCAN+rVV10 refined 1.", "barrier_meV_per_formula_unit": {"r²SCAN+rVV10": 122.1, "r²SCAN": 111.7, "PBEsol": 112.9, "LDA": 122.8, "HSE06": 107.3}, "r²SCAN+rVV10": {"barrier_eV_per_cell": 5.86, "barrier_over_the_lowest_uniform_one": 0.19, "columns_at_the_top": {"under a fifth of the way": 14, "on their way": 1, "over four fifths of the way": 9}}, "top": {"r²SCAN+rVV10": {"a_A": 3.197, "c_A": 5.643, "c_over_a": 1.765, "mean_u": 0.4694, "least_and_most_buckling_of_a_column_A": [-0.86, 0.88], "volume_per_cation_site_A3": 24.97, "by_element": {"Ga": {"coordination": 3.9, "bond_A": 1.923, "bader_charge_e": 1.67}, "In": {"coordination": 4.0, "bond_A": 2.106, "bader_charge_e": 1.57}, "N": {"coordination": 3.7, "bond_A": 1.964, "bader_charge_e": -1.64}}, "mean_stress_in_the_plane_GPa": -12.3}, "gap_eV": {"r²SCAN+rVV10": 1.32, "HSE06": 2.16}}}, "changes": {"from": "GaN with In on 33.3% of the cation sites, as a (0001) film at 0% biaxial strain", "the barrier to uniform reversal by the layered hexagonal structure, in meV per formula unit": {"r²SCAN+rVV10": 110.4, "r²SCAN": 92.4, "PBEsol": 96.4, "LDA": 108.0, "HSE06": 87.5, "methods_agree_on_the_sign": "yes"}, "the barrier on the lowest free path found, in meV per formula unit": {"r²SCAN+rVV10": 12.5, "r²SCAN": 8.8, "PBEsol": 10.4, "LDA": 12.7, "HSE06": 6.1, "methods_agree_on_the_sign": "yes"}, "the polarisation that reverses by the layered hexagonal structure, in μC/cm²": {"r²SCAN+rVV10": 13.3, "r²SCAN": 12.9, "PBEsol": 13.1, "LDA": 13.6, "methods_agree_on_the_sign": "yes"}}, "r²SCAN+rVV10_structure_at_the_top_by_the_layered_hexagonal_structure": {"cell_A": [[9.59, 0.0, 0.0], [0.0, 11.073, 0.0], [0.0, 0.0, 12.059]], "fractional_positions": {"Ga": "0.0102 0.0244 0.9937; 0.1701 0.2513 0.9394; 0.9883 0.1625 0.2314; 0.9830 0.0022 0.4372; 0.1531 0.2532 0.4890; 0.9918 0.1624 0.6805; 0.1640 0.4223 0.7055; 0.9937 0.6762 0.1957; 0.1590 0.9255 0.2533; 0.9759 0.5020 0.4787; 0.0159 0.6690 0.7941; 0.1692 0.9136 0.7115; 0.3177 0.1660 0.2012; 0.4830 0.3985 0.2158; 0.5064 0.2451 0.4625; 0.3363 0.5004 0.9781; 0.4931 0.7368 0.9930; 0.4947 0.9326 0.2266; 0.5108 0.7567 0.4385; 0.5213 0.9097 0.6686; 0.8337 0.2481 0.9512; 0.6514 0.1633 0.1434; 0.6745 0.0002 0.4516; 0.8258 0.2472 0.4477; 0.6824 0.1627 0.7305; 0.8559 0.4196 0.7285; 0.6560 0.5021 0.9800; 0.8254 0.9309 0.1830; 0.6650 0.4920 0.4236; 0.8248 0.7435 0.4736; 0.6999 0.6700 0.7151; 0.8501 0.9155 0.7435", "In": "0.1489 0.4119 0.2581; 0.0140 0.4839 0.9835; 0.1720 0.7695 0.0242; 0.1441 0.7452 0.4716; 0.3309 0.9914 0.9471; 0.4958 0.2683 0.9119; 0.3327 0.0025 0.4686; 0.3347 0.1645 0.6896; 0.5287 0.4268 0.6756; 0.3320 0.6618 0.2486; 0.3354 0.4962 0.4737; 0.3510 0.6781 0.7292; 0.6568 0.9890 0.9350; 0.8207 0.4068 0.1856; 0.8280 0.7527 0.9818; 0.6671 0.6696 0.2258", "N": "0.9801 0.0002 0.2513; 0.1578 0.2278 0.2662; 0.9834 0.1622 0.4912; 0.1386 0.4188 0.4604; 0.0047 0.9944 0.6918; 0.1486 0.2606 0.6753; 0.0033 0.1756 0.9330; 0.1987 0.3933 0.0153; 0.9944 0.5135 0.1917; 0.1535 0.7592 0.2226; 0.9728 0.6576 0.5372; 0.1496 0.9217 0.4265; 0.0174 0.4952 0.7829; 0.1757 0.7664 0.7830; 0.0140 0.6657 0.9664; 0.1677 0.9543 0.0516; 0.3326 0.0112 0.2556; 0.4780 0.2465 0.1571; 0.3349 0.1868 0.5039; 0.5238 0.4061 0.4934; 0.3379 0.9765 0.6699; 0.5219 0.2483 0.7276; 0.3206 0.1643 0.8985; 0.4977 0.4540 0.9088; 0.3439 0.4801 0.2841; 0.4996 0.7763 0.2683; 0.3381 0.6801 0.4489; 0.5217 0.9154 0.4963; 0.3270 0.5013 0.6796; 0.5374 0.7423 0.6762; 0.3396 0.6526 0.0390; 0.4881 0.8748 0.9120; 0.6482 0.9965 0.1624; 0.8290 0.2246 0.1753; 0.6635 0.1618 0.4184; 0.8320 0.4093 0.4329; 0.6772 0.9958 0.7353; 0.8418 0.2527 0.7360; 0.6643 0.1715 0.9679; 0.8134 0.4106 0.9923; 0.6417 0.4835 0.2442; 0.8393 0.7658 0.1833; 0.6728 0.6603 0.4248; 0.8283 0.9063 0.4537; 0.7189 0.5136 0.6723; 0.8427 0.7537 0.7839; 0.6531 0.6580 0.0271; 0.8522 0.9368 0.9857"}}, "run_times": ["one route's r²SCAN+rVV10 relaxations and elastic bands in our DFT code, with starts and steps from PET-MAD (96 atoms): 2,944 s on 8 vCPUs (Intel Xeon).", "a search for paths with PET-MAD, and its r²SCAN+rVV10 saddles in our DFT code, 2 runs (96 atoms): 2,551 to 5,849 s each on 16 vCPUs (Intel Xeon).", "r²SCAN+rVV10 single points in our DFT code, with a search for lower electronic states and Bader charges (96 atoms): 468 s on 8 vCPUs (Intel Xeon).", "the phases, bands and saddle relaxed again in r²SCAN, in our DFT code, with steps from PET-MAD (96 atoms): 1,390 s on 8 vCPUs (Intel Xeon).", "r²SCAN single points in our DFT code, with a search for lower electronic states (96 atoms): 63 s on 8 vCPUs (AMD EPYC).", "the phases, bands and saddle relaxed again in PBEsol, in our DFT code, with steps from PET-MAD (96 atoms): 1,943 s on 8 vCPUs (Intel Xeon).", "PBEsol single points in our DFT code, with a search for lower electronic states (96 atoms): 130 s on 8 vCPUs (Intel Xeon).", "the phases, bands and saddle relaxed again in LDA, in our DFT code, with steps from PET-MAD (96 atoms): 852 s on 8 vCPUs (Intel Xeon).", "LDA single points in our DFT code, with a search for lower electronic states (96 atoms): 53 s on 8 vCPUs (AMD EPYC).", "HSE06 single points in our DFT code, with a search for lower electronic states (96 atoms): 3,639 s on 16 vCPUs (AMD EPYC).", "r²SCAN+rVV10 single points in our DFT code, with a search for lower electronic states and Berry phases (96 atoms): 384 s on 8 vCPUs (AMD EPYC 9755).", "r²SCAN single points in our DFT code, with a search for lower electronic states and Berry phases (96 atoms): 289 s on 8 vCPUs (Intel Xeon).", "PBEsol single points in our DFT code, with a search for lower electronic states and Berry phases (96 atoms): 368 s on 8 vCPUs (Intel Xeon).", "LDA single points in our DFT code, with a search for lower electronic states and Berry phases (96 atoms): 204 s on 8 vCPUs (Intel Xeon)."]}